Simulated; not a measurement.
{"formula": "Ba2BiInSe5", "space_group": "Cmc2_1", "property": "lattice thermal conductivity", "of": {"temperature_K": 600}, "method": {"name": "the phonons' Boltzmann equation with three-phonon, four-phonon and isotope scattering, and wave-like tunnelling between branches, on forces from r²SCAN+rVV10", "program": "The DFT code, phono3py 4.13 and FourPhonon 1.3, with our own scripts for the force constants", "known_error": "In our tests near 300 K, some in PBEsol, crystals that were too anharmonic for this method or had imaginary modes came out at 0.3 to 4 times the measured value."}, "notes": ["An element's sites are numbered in the order in which the structure lists them.", "Wavevectors q are in the reciprocal axes of the conventional cell.", "The vibrations are calculated without spin–orbit coupling, which can shift them with such heavy atoms."], "caution": "Some of these results are doubtful; see the notes after them.", "values": {"conductivity_W_per_m_K": null}, "structure": {"cell": {"a": 4.325, "b": 19.093, "c": 13.23}, "sites": [["Ba", "4a", 0, 0.1134, 0], ["Ba", "4a", 0, 0.129, 0.3735], ["Bi", "4a", 0, 0.2163, 0.6632], ["In", "4a", 0, 0.442, 0.2438], ["Se", "4a", 0, 0.045, 0.6322], ["Se", "4a", 0, 0.2847, 0.0177], ["Se", "4a", 0, 0.3125, 0.32], ["Se", "4a", 0, 0.3585, 0.6843], ["Se", "4a", 0, 0.4957, 0.914]], "relaxed_in": "r²SCAN+rVV10", "starting_structure": "a measured one from the Crystallography Open Database"}, "ground_state": {"method": "r²SCAN+rVV10", "program": "dft", "energy_above_hull_meV_per_atom": 0, "magnetic_order": "none"}, "notes_on_the_results": {"notes": ["The conductivity isn't settled, since in displacements as large as thermal motion's at 600 K the cubic forces are 30.9% of the harmonic ones, and we trust force constants of the lattice at rest only up to 30%. Its phonons' widths are on average 5.1% of their frequencies. The fitted force constants give no imaginary phonon.", "The solution itself came to 0.69 W/(m K), as a mean over directions. That and the figures below may be far off, and count as no values. In our tests, crystals that were too anharmonic mostly came out at 0.4 to 0.9 times their measured conductivities, but CuI at 4 times. The force constants were fitted to the forces in 78 randomly displaced supercells, with Born charges found by perturbation theory with r²SCAN.", "By direction, the solution came to 1.12 W/(m K) along a, 0.44 along b and 0.50 along c.", "The heat capacity is 1.36 MJ/(m³ K). In displacements as large as classical thermal motion's, the cubic forces are 31% of the harmonic ones. The strongest bonds set that figure, which says little of a loosely held atom. Over all the modes, most of which carry little heat, the phonons' widths are on average 5.1% of their frequencies. Four-phonon collisions make 14% of the scattering of those that carry the heat.", "Half of the heat is carried by phonons below 30 cm⁻¹, and nine tenths below 83, in a spectrum that reaches 237 and whose widest gap runs from 208 to 220. Half is carried by free paths of over 9.0 nm, in modes that hold 1.1% of the heat capacity. Half is carried by phonons that are faster than 1.5 km/s, and half by those that live longer than 5.3 ps. These medians follow whichever modes still carry the heat, so more scattering can raise them. Those figures are of the mean over directions. In the worst one, half of the heat is carried by modes that hold 0.18% of the heat capacity, and the carriers' velocities have a median component that way of 1.2 km/s, and their lifetimes a median of 11 ps. In the best, those are 1.3%, 1.3 km/s and 4.5 ps.", "By frequency, in steps of 20 cm⁻¹ from zero, the shares of the heat are 27, 36, 18, 7, 4, 2 and 1%, with 5% above 140. By branch, counted from the lowest at each wavevector, the first 6 carry 25, 20, 18, 6, 3 and 2%, and the other 48 together 25%.", "These are the 8 modes with the largest shares of the heat on this mesh of 390 wavevectors, each with its number of equivalent wavevectors, its frequency, speed and lifetime, and their joint share: branch 1 at q = (1/13, 0, 1/5), ×4, 13 cm⁻¹, 1.8 km/s, 40 ps, 3.0%; branch 3 at q = (1/13, 0, 0), ×2, 21 cm⁻¹, 3.5 km/s, 15 ps, 2.9%; branch 3 at q = (0, 0, 1/5), ×2, 15 cm⁻¹, 2.9 km/s, 23 ps, 2.4%; branch 1 at q = (1/13, 1/3, 1/5), ×8, 16 cm⁻¹, 1.8 km/s, 15 ps, 2.1%; branch 3 at q = (0, 1/3, 1/5), ×4, 24 cm⁻¹, 2.9 km/s, 11 ps, 2.1%; branch 3 at q = (1/13, 1/3, 0), ×4, 28 cm⁻¹, 3.2 km/s, 8.0 ps, 2.0%; branch 3 at q = (0, 1/3, 0), ×2, 17 cm⁻¹, 2.9 km/s, 16 ps, 1.9%; branch 2 at q = (0, 1/3, 0), ×2, 11 cm⁻¹, 1.9 km/s, 32 ps, 1.7%. The modes nearest Γ also stand for the longer waves that the mesh misses, so their shares, and those of the lowest frequencies, depend on the mesh.", "It would be 14% higher without four-phonon scattering, the same with one isotope of each element, and 1% lower by relaxation times, which treat every collision as resisting the flow. Tunnelling between modes gives 26% of it, or 0.18 W/(m K), which is left out of the shares of the heat above. Our own correction for the longest sound waves, which phono3py's mesh samples poorly, gives 10% of the conductivity. In grains of 100 nm, whose walls scatter every phonon, it is 0.61 W/(m K), or 88% as much. That includes 0.18 W/(m K) of tunnelling, which was calculated again with the walls' scattering added to the modes' widths. Of the heat in those grains, tunnelling aside, half is carried below 34 cm⁻¹ and nine tenths below 92, and the lowest three branches carry 57%. With tunnelling, the conductivity within such a grain is 1.01 W/(m K) along a, 0.38 along b and 0.44 along c. Tunnelling isn't calculated again for the mean values without four-phonon scattering and with one isotope of each element, but is held at 0.18 W/(m K).", "By the fitted force constants, the lowest optical mode at Γ is 32 cm⁻¹, with 44% of its kinetic energy on Se (19% on Se1), 29% on Bi, 14% on In and 13% on Ba; and the lowest mode of the waves that double the cell, at q = (0, 0, 1/2), is 21 cm⁻¹, moving the atoms mostly along b, with 38% of its kinetic energy on Se, 27% on Ba (15% on Ba2 and 12% on Ba1), 22% on Bi and 12% on In. Under 40 cm⁻¹ the fit can be off by tens of cm⁻¹, and can hide a weak instability. A mode can be low because its atoms are heavy, so these shares needn't show which atom is held most loosely.", "At 600 K its phonons are strongly damped. Heat then also shifts their frequencies, which is left out, and can change the value by a third or more.", "A separate calculation of its harmonic spectrum, by frozen waves, found no imaginary mode at its own wavevectors.", "The remaining notes are on the crystal's structure and ground state.", "Spin–orbit coupling narrows the gap in r²SCAN+rVV10 little, if at all. In our tests on such compounds of Pb, Bi or Po, that gap was typically 20 to 30% narrower than HSE06's, which may itself be too wide."]}, "run_times": {"this_property": ["Drawing of randomly displaced supercells: 1 s on 4 vCPUs (AMD EPYC).", "r²SCAN+rVV10 single point, 82 runs: from 9 s (54 atoms, 4 k-points) to 68 s (90 atoms, 8 k-points) on 16 vCPUs (AMD EPYC), summing to 37 min.", "r²SCAN DFPT permittivity and Born charges with their ground state (18 atoms, 40 k-points, further k-points of its own for the field's response): 96 s on 16 vCPUs (AMD EPYC).", "phono3py and FourPhonon, phonon Boltzmann transport with three-phonon scattering and randomly sampled four-phonon processes, after a fit of force constants to given forces (18 atoms, 390 three-phonon q-points): 5.8 min on 16 vCPUs (Intel Xeon).", "Together these used 12 vCPU-hours."]}}